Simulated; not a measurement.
{"formula": "FeV(PO4)2(OH)2", "space_group": "P-1", "property": "band gap", "method": {"name": "HSE06, without phonons or spin–orbit coupling", "program": "dft", "known_error": "In our tests on 44 magnetic insulators of 3d metals, HSE06 missed the measured gap, mostly an edge of absorption, by 0.7 eV on average, and was usually too wide."}, "notes": ["Whether the gap is direct is judged in the zone of the magnetic cell, which is twice as large as the crystal's primitive cell and folds its bands.", "Excitations within a partly filled d shell can absorb light far below this gap.", "The remaining notes are on the crystal's structure and ground state.", "r²SCAN+U can choose the wrong magnetic order, or give one to a crystal that really has none."], "structure": {"cell": {"a": 5.022, "b": 5.117, "c": 7.192, "alpha": 109.74, "beta": 107.94, "gamma": 93.28}, "sites": [["Fe", "1a", 0, 0, 0], ["V", "1f", 0.5, 0, 0.5], ["H", "2i", 0.4682, 0.844, 0.7783], ["P", "2i", 0.1364, 0.3865, 0.7503], ["O", "2i", 0.1561, 0.704, 0.8169], ["O", "2i", 0.1672, 0.7646, 0.4138], ["O", "2i", 0.1879, 0.2822, 0.9297], ["O", "2i", 0.3463, 0.3056, 0.633], ["O", "2i", 0.3724, 0.0706, 0.2475]], "relaxed_in": "r²SCAN+U (U = 2.5 eV on Fe and 1 eV on V)", "starting_structure": "a calculated one from the Alexandria database"}, "values": {"band_gap_eV": 2.76, "gap_type": "indirect", "least_direct_gap_eV": 2.83, "sizes_of_the_largest_moments_within_atomic_spheres_μB": {"Fe": 4.09}}, "ground_state": {"method": "r²SCAN+U", "program": "dft", "energy_above_hull_meV_per_atom": 33, "band_gap_eV": 1.75, "magnetic_order": "antiferromagnetic"}, "run_times": {"this_property": ["HSE06 single point with band energies (32 atoms, 3×3×3 k-mesh, bands at 9 k-points, spin-polarised): 1.9 min on 16 vCPUs (Intel Xeon)."]}}